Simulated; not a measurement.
{"film": "amorphous silicon oxycarbide with 9% C and no H", "guest": "Sb", "charge": "0", "method": "Plane-wave PAW DFT in our DFT code, at Γ, in fixed periodic cells with one added atom of the guest. Many starts were proposed by a learned potential, and r²SCAN found every structure here, with a cutoff of 330 eV, coarse grids and a held total spin. Energies are single points at those structures, with a free spin and the program's search for lower electronic states, in r²SCAN, r²SCAN+rVV10 and PBEsol at 570 eV, and in HSE06 and DD-PBE0 at 510 eV. (The cutoffs are smooth, and the program's warnings quote their upper ends, 10% higher.) Another method may prefer another site, spin or path than r²SCAN's. DD-PBE0 is PBE0 with 1/ε∞ of exact exchange, here 0.39. A full shell with a wide gap was tested for a magnetic state only in r²SCAN. There is no spin–orbit coupling, and no thermal or zero-point term. A cell's highest filled and lowest empty Kohn–Sham levels are given where they lie at the guest, shifted for its images, which can put them outside the gap.", "cells": "The film is modelled by 5 periodic cells, with no surface, which were chosen from 12 for a low energy and a wide gap. Each was built from chosen groups, with no dangling bond, by Wooten, Winer and Weaire's bond switching on our own rough springs, at a chosen 2.3 g/cm³, so its chemistry is assumed, and a deposited film has more defects. The learned potential PET-MAD-S 1.6 then relaxed each, with or without a brief anneal, and kept whichever of 50 or more local disturbances lowered it, and r²SCAN+rVV10 relaxed it to zero stress. This record uses 3 of them.", "check_against_measurements": "This film and charge haven't been checked. In the method's main check, which it missed, singly charged ions' barriers in SiO₂ and As₂Se₃ were about a quarter too low. Six looser comparisons were from 56% too low to 31% too high, and four disputed or doubtful measurements were missed by factors of 2 to 9.", "known_errors": "Cells' barriers scatter by a median 21% of their mean. A missed chain leaves a barrier too high, and a missed site too low. Searched twice as hard from another seed, 11 barriers under 2.8 eV moved by a mean of 7% (37% at worst). Higher ones are usually too high: 11 moved by a mean of 12% (39% at worst), mostly downwards. The RPA, at r²SCAN's structures, differed from 113 full shells' barriers by a mean of 4%, and VASP's r²SCAN from 14 barriers by 1%. In cells four times as large, 9 barriers at charge +1 moved by a mean of 1.4%, and 3 other saddles weren't found again. Real films have rarer and deeper traps, and other defects, than a few small cells do.", "film_alone": {"atoms_in_a_cell": {"Si": 42, "C": 10, "O": 64}, "density_g_per_cm3": 2.38, "r²SCAN_permittivity_at_Γ_as_a_median_of_three_cells": {"static": 4.67, "optical": 2.57}, "gap_at_Γ_eV": {"r²SCAN": 5.34, "r²SCAN+rVV10": 5.29, "PBEsol": 4.69, "HSE06": 6.15, "DD-PBE0": 8.11}}, "definitions": "A cell's barrier is the highest top on the lowest chain of hops found that takes the guest from its lowest site to a site at least 10 Å away, and counts from the lowest site. The search, in r²SCAN, pulled the guest from the low sites in many directions, ran elastic bands between some of them, converged the saddles that mattered, and relaxed to both sides of each. The other methods were run only at the first site and r²SCAN's one or two highest tops, so they can miss their own highest. It's that atom's own barrier, with no field and no other defect. The charge is the whole cell's, and the barrier has no correction for its images. The film's strain energy is that of its atoms as they stand, with the guest taken away, over the untouched film. Its lasting change compares the last site with the first, each emptied and relaxed. Two of the film's atoms count as bonded up to 0.33 Å over their covalent radii's sum, unless both are Si, Ge, B or P and they share two or more N, O or C neighbours. A bond is listed as broken or made only if their distance also changes by over 0.5 Å, and a metal's contacts with metals, Si or Ge aren't listed.", "this_charge's_mean_energy_over_the_stablest_at_mid-gap_eV": {"r²SCAN": 0.0, "HSE06": 0.0}, "mean_barrier_eV": {"r²SCAN": 2.7, "r²SCAN+rVV10": 2.62, "PBEsol": 2.5, "HSE06": 2.8, "DD-PBE0": 2.86}, "methods_spread_percent_of_r²SCAN's": 13, "methods_agree_on_the_cells'_order": true, "rates": {"about": "log₁₀ of the rate a second of such a move, from each method's mean barrier, with an assumed prefactor of 10¹³ a second, no field, and the film and the charge unchanged. An error of 0.2 eV is 1.5 powers of ten at 400 °C.", "100 °C": {"r²SCAN": -23.5, "r²SCAN+rVV10": -22.4, "PBEsol": -20.8, "HSE06": -24.8, "DD-PBE0": -25.6, "r²SCAN's_slowest_and_fastest_cells": [-44.2, -5.8]}, "400 °C": {"r²SCAN": -7.2, "r²SCAN+rVV10": -6.6, "PBEsol": -5.7, "HSE06": -8.0, "DD-PBE0": -8.4, "r²SCAN's_slowest_and_fastest_cells": [-18.7, 2.6]}}, "by_cell": {"cell 1": {"search": "15 paths that a learned potential proposed, 1015 pulls (52 of them drawing together atoms of the film that had lost a bond) and 12 bands met 99 sites and 43 converged saddles, in 26,493 force calls, of which the last 14,173 gained little or nothing.", "barrier_eV": {"r²SCAN": 4.24, "r²SCAN+rVV10": 4.14, "PBEsol": 3.64, "HSE06": 4.3, "DD-PBE0": 4.44}, "r²SCAN": {"lowest_site": {"film's_bonds_changed": {"broken": {"Si–O": 1}}, "neighbours_Å": "O 2.01, Si 2.58", "guest's_Bader_charge_e": 0.75, "cell's_moment_μB": 1.0, "guest's_Hirshfeld_moment_μB": 0.77, "highest_filled_level": {"over_the_film's_valence_edge_eV": 2.03, "share_on_the_guest": 0.69}, "lowest_empty_level": {"over_the_film's_valence_edge_eV": 3.77, "share_on_the_guest": 0.67}, "film's_strain_energy_eV": 3.81, "atoms_within_3.6_Å_of_the_guest_xyz": "O 1.21 1.46 0.67; Si -1.56 0.47 2.01; O -1.22 2.23 -1.79; Si 2.02 1.20 2.05; O -1.16 -0.76 3.03; O 2.91 -0.16 1.90; O -3.10 0.21 1.62"}, "highest_top": {"distance_from_the_lowest_site_Å": 5.9, "film's_bonds_changed_since_then": {"broken": {"Si–O": 1}, "made": {"Si–O": 1}}, "neighbours_Å": "O 2.03, Si 2.40", "guest's_Bader_charge_e": 0.66, "cell's_moment_μB": 1.0, "guest's_Hirshfeld_moment_μB": 0.67, "highest_filled_level": {"over_the_film's_valence_edge_eV": 2.5, "share_on_the_guest": 0.58}, "lowest_empty_level": {"over_the_film's_valence_edge_eV": 4.03, "share_on_the_guest": 0.54}, "film's_strain_energy_eV": 5.3, "atoms_within_3.6_Å_of_the_guest_xyz": "O 1.40 -0.98 1.10; Si -1.09 -1.24 1.74; O 0.71 0.91 -2.50; O -2.07 1.91 0.17; O 2.72 0.52 -0.58; O -2.40 -0.55 -1.40; Si 2.85 -0.54 0.65; Si 2.06 1.41 -1.76; O -0.70 -0.29 3.06; C -2.89 -0.73 1.28; Si -3.11 1.09 1.14; O -0.62 -3.17 -1.45"}, "hops": [{"top_eV": 1.62, "neighbours_at_the_top_Å": "O 2.56", "next_site_eV": 0.97, "neighbours_there_Å": "none (the nearest is O at 3.47)", "guest_moves_Å": 2.6, "film's_largest_move_Å": 1.3}, {"top_eV": 4.24, "neighbours_at_the_top_Å": "O 2.03, Si 2.40", "next_site_eV": 1.25, "neighbours_there_Å": "none (the nearest is O at 3.07)", "guest_moves_Å": 8.3, "film's_largest_move_Å": 0.1, "lesser_sites_passed": 3}, {"top_eV": 1.64, "top_is": "a site with next to no barrier beside it", "neighbours_at_the_top_Å": "none (the nearest is O at 2.77)", "next_site_eV": 1.64, "neighbours_there_Å": "none (the nearest is O at 2.77)", "guest_moves_Å": 2.2, "film's_largest_move_Å": 0.1}], "film's_bonds_changed_at_the_end": {"made": {"Si–O": 1}}, "lasting_change_in_the_film_eV": 0.0}}, "cell 2": {"search": "144 pulls and 12 bands met 42 sites and 13 converged saddles, in 5,261 force calls, of which the last 3,677 gained little or nothing.", "barrier_eV": {"r²SCAN": 1.39, "r²SCAN+rVV10": 1.36, "PBEsol": 1.39, "HSE06": 1.42, "DD-PBE0": 1.42}, "r²SCAN": {"lowest_site": {"film's_bonds_changed": {"broken": {"Si–O": 1}}, "neighbours_Å": "O 1.97, Si 2.61", "guest's_Bader_charge_e": 0.79, "cell's_moment_μB": 1.0, "guest's_Hirshfeld_moment_μB": 0.79, "highest_filled_level": {"over_the_film's_valence_edge_eV": 1.91, "share_on_the_guest": 0.7}, "lowest_empty_level": {"over_the_film's_valence_edge_eV": 3.64, "share_on_the_guest": 0.68}, "film's_strain_energy_eV": 4.54, "atoms_within_3.6_Å_of_the_guest_xyz": "O -0.74 1.60 0.86; Si -0.55 0.44 -2.51; O 1.02 0.18 -3.04; Si -1.93 2.58 0.42; O 1.82 2.73 -1.30"}, "highest_top": {"distance_from_the_lowest_site_Å": 0.7, "film's_bonds_changed_since_then": {"made": {"Si–O": 1}}, "neighbours_Å": "O 2.36", "guest's_Bader_charge_e": 0.18, "cell's_moment_μB": 1.0, "guest's_Hirshfeld_moment_μB": 0.99, "highest_filled_level": {"over_the_film's_valence_edge_eV": 2.63, "share_on_the_guest": 0.62}, "lowest_empty_level": {"over_the_film's_valence_edge_eV": 3.82, "share_on_the_guest": 0.58}, "film's_strain_energy_eV": 0.34, "atoms_within_3.6_Å_of_the_guest_xyz": "O -1.07 1.84 -1.02; Si -0.80 1.17 -2.61; O 0.76 0.96 -3.16"}, "hops": [{"top_eV": 1.39, "neighbours_at_the_top_Å": "O 2.36", "next_site_eV": 0.55, "neighbours_there_Å": "none (the nearest is O at 3.57)", "guest_moves_Å": 4.5, "film's_largest_move_Å": 1.8, "lesser_sites_passed": 1}, {"top_eV": 1.21, "neighbours_at_the_top_Å": "none (the nearest is O at 2.87)", "next_site_eV": 0.57, "neighbours_there_Å": "none (the nearest is O at 3.43)", "guest_moves_Å": 8.5, "film's_largest_move_Å": 0.0, "lesser_sites_passed": 1}], "film's_bonds_changed_at_the_end": {"made": {"Si–O": 1}}, "lasting_change_in_the_film_eV": 0.0}}, "cell 3": {"search": "178 pulls and 8 bands met 60 sites and 13 converged saddles, in 6,187 force calls, of which the last 3,576 gained little or nothing.", "barrier_eV": {"r²SCAN": 2.49, "r²SCAN+rVV10": 2.35, "PBEsol": 2.48, "HSE06": 2.7, "DD-PBE0": 2.71}, "r²SCAN": {"lowest_site": {"film's_bonds_changed": {"broken": {"Si–O": 1}}, "neighbours_Å": "O 2.00, Si 2.56", "guest's_Bader_charge_e": 0.73, "cell's_moment_μB": 1.0, "guest's_Hirshfeld_moment_μB": 0.83, "highest_filled_level": {"over_the_film's_valence_edge_eV": 1.79, "share_on_the_guest": 0.77}, "lowest_empty_level": {"over_the_film's_valence_edge_eV": 3.62, "share_on_the_guest": 0.74}, "film's_strain_energy_eV": 4.05, "atoms_within_3.6_Å_of_the_guest_xyz": "O 0.15 -1.99 -0.08; Si -1.59 -0.47 1.95; Si 1.27 -2.78 0.74; O -3.07 -0.66 1.24; O -1.56 0.75 3.04; O 1.29 -2.36 2.30; O -1.31 -1.85 2.78; O -2.96 1.86 0.84"}, "highest_top": {"distance_from_the_lowest_site_Å": 7.6, "film's_bonds_changed_since_then": {"made": {"Si–O": 1}}, "neighbours_Å": "O 2.54", "guest's_Bader_charge_e": 0.13, "cell's_moment_μB": 1.0, "guest's_Hirshfeld_moment_μB": 0.77, "highest_filled_level": {"over_the_film's_valence_edge_eV": 3.86, "share_on_the_guest": 0.72}, "lowest_empty_level": {"over_the_film's_valence_edge_eV": 4.92, "share_on_the_guest": 0.63}, "film's_strain_energy_eV": 0.2, "atoms_within_3.6_Å_of_the_guest_xyz": "O -1.55 0.39 -1.97; O -0.17 0.33 2.64; O 0.35 -2.99 0.97; O 1.82 -1.36 2.37; O 0.61 -0.67 -3.21; O -1.40 3.05 0.51; Si 1.26 -0.13 3.27; Si -0.90 -0.11 -3.41; O 0.42 2.21 -2.76; Si -1.57 1.01 3.05"}, "hops": [{"top_eV": 1.47, "neighbours_at_the_top_Å": "O 2.64", "next_site_eV": 1.2, "neighbours_there_Å": "O 2.17, Si 2.77", "guest_moves_Å": 3.8, "film's_largest_move_Å": 1.3, "lesser_sites_passed": 3}, {"top_eV": 2.18, "neighbours_at_the_top_Å": "O 2.51, Si 2.70", "next_site_eV": 1.76, "neighbours_there_Å": "O 2.00, Si 2.52", "guest_moves_Å": 3.4, "film's_largest_move_Å": 0.9, "lesser_sites_passed": 1}, {"top_eV": 2.49, "neighbours_at_the_top_Å": "O 2.54", "next_site_eV": 1.64, "neighbours_there_Å": "O 2.19", "guest_moves_Å": 4.9, "film's_largest_move_Å": 0.9, "lesser_sites_passed": 2}], "film's_bonds_changed_at_the_end": {"made": {"Si–O": 1}}, "lasting_change_in_the_film_eV": 0.0}}}, "doubts": ["Some of these results are doubtful; see the notes after them."], "notes_on_the_results": {"doubts": ["At the highest top in cell 3, the state in DD-PBE0 has a moment of about 3 μB, but the structure was found with 1."]}, "run_times": ["further relaxations at one charge, in r²SCAN at the searches' cutoff, in our DFT code, 3 runs (117 atoms): 96 to 163 s each on one H100.", "a stretch of the search for hops, in r²SCAN at the searches' cutoff, in our DFT code, 6 runs (117 atoms): 87 to 4,229 s each on one H100.", "searches for saddles and their ends with a learned potential, and not DFT, 2 runs (117 atoms): 218 to 253 s each on one shared H100.", "saddles from proposed paths, in r²SCAN at the searches' cutoff, in our DFT code (117 atoms): 641 s on one H100.", "single points in r²SCAN, with the search for lower states, in our DFT code, 6 runs (116 to 117 atoms): 190 to 987 s each on 8 vCPUs (AMD EPYC 9755).", "single points in r²SCAN, then r²SCAN+rVV10, then PBEsol, with the search for lower states, in our DFT code, 7 runs (117 atoms): 203 to 551 s each on 8 vCPUs (AMD EPYC 9755).", "single points in HSE06, then DD-PBE0, with the search for lower states, in our DFT code, 7 runs (117 atoms): 29 to 45 s each on one H100.", "relaxations of the film with the guest taken out, in r²SCAN at the searches' cutoff, in our DFT code, 3 runs (116 atoms): 121 to 316 s each on 4 vCPUs (AMD EPYC 9755).", "bands that could complete a lower chain, in r²SCAN at the searches' cutoff, in our DFT code (117 atoms): 107 s on one H100."]}